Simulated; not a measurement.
{"formula": "Sc2SiO5", "space_group": "C2/c", "property": "Seebeck coefficient against doping and temperature", "of": {"carriers": "electrons"}, "method": {"name": "Boltzmann equation at a constant relaxation time, on r²SCAN's bands with spin–orbit coupling", "program": "The DFT code and BoltzTraP2 26.3.1", "known_error": "In our only tests with gaps over 1 eV in r²SCAN, on three oxides and TiCoSb, whose gaps reach 2.2 eV, it fell short of all 14 measured coefficients, typically by a third. Our checks add no k-points between the lines that a note describes, so a value can occasionally be off by several times what they show, above all where many bands cross near an edge, as in a supercell."}, "notes": ["Each mass is that of one parabolic band with as many electrons and the same conductivity or Seebeck coefficient.", "While one sign of carrier conducts, the coefficient depends on how the relaxation time changes with energy, and not on its length. The second set of values has scattering in proportion to the density of states, which in doped crystals missed measurements by more, nearly always falling short, and sometimes had the wrong sign.", "The highest power factor is sought among the dopings of 10¹⁷ to 10²¹ per cm³ that give the coefficient the carriers' own sign, and leave the Fermi level within 0.5 eV of the gap.", "Doping only moves the Fermi level in the static crystal's bands, which is crude at 10²¹ per cm³. Phonon drag and polarons are left out, and whether the crystal can be so doped or so heated isn't calculated.", "The remaining notes are on the crystal's structure and ground state.", "The gap in r²SCAN is typically 20 to 30% too narrow, by our tests."], "caution": "Some of these results are doubtful; see the notes after them.", "structure": {"cell": {"a": 13.664, "b": 6.426, "c": 9.966, "beta": 121.01}, "sites": [["Sc", "8f", 0.0452, 0.2455, 0.4872], ["Sc", "8f", 0.1409, 0.1172, 0.8445], ["Si", "8f", 0.1812, 0.4024, 0.309], ["O", "8f", 0.0137, 0.0956, 0.8927], ["O", "8f", 0.0814, 0.4718, 0.1346], ["O", "8f", 0.1294, 0.2046, 0.3549], ["O", "8f", 0.2021, 0.156, 0.6878], ["O", "8f", 0.2025, 0.4164, 0.934]], "relaxed_in": "r²SCAN", "starting_structure": "a calculated one from the Materials Project"}, "values": {"net_doping_per_cm3": [1e+18, 1e+19, 1e+20, 1e+21], "seebeck_coefficient_microvolt_per_K": {"300 K": [-688, -490, -292, -97], "600 K": [-742, -544, -345, -147], "900 K": [-774, -576, -377, -179]}, "seebeck_coefficient_with_scattering_by_density_of_states_microvolt_per_K": {"300 K": [-674, -476, -277, -77], "600 K": [-722, -523, -324, -124], "900 K": [-753, -554, -356, -156]}, "seebeck_coefficient_by_axis_microvolt_per_K": {"best conducting": {"300 K": [-686, -487, -288, -91], "600 K": [-749, -551, -352, -158], "900 K": [-786, -587, -389, -193]}, "second": {"300 K": [-690, -492, -293, -98], "600 K": [-729, -530, -331, -128], "900 K": [-753, -554, -355, -153]}, "third": {"300 K": [null, null, null, -198], "600 K": [-842, -644, -445, -243], "900 K": [-850, -652, -452, -247]}}, "conductivity_over_relaxation_time_1e18_per_ohm_m_s": {"300 K": [0.0073, 0.072, 0.72, 6.3], "600 K": [0.0056, 0.056, 0.55, 4.8], "900 K": [0.0043, 0.043, 0.42, 3.8]}, "conductivity_over_relaxation_time_by_axis_1e18_per_ohm_m_s": {"best conducting": {"300 K": [0.011, 0.11, 1.1, 9.5], "600 K": [0.0082, 0.082, 0.81, 7.2], "900 K": [0.0065, 0.065, 0.65, 5.9]}, "second": {"300 K": [0.01, 0.1, 1.0, 9.2], "600 K": [0.008, 0.08, 0.79, 6.6], "900 K": [0.0056, 0.056, 0.55, 4.7]}, "third": {"300 K": [null, null, null, 0.39], "600 K": [0.00051, 0.0051, 0.051, 0.6], "900 K": [0.00059, 0.0059, 0.059, 0.62]}}, "fermi_level_above_the_conduction_band_bottom_eV": {"300 K": [-0.15, -0.09, -0.03, 0.05], "600 K": [-0.35, -0.24, -0.11, 0.03], "900 K": [-0.57, -0.4, -0.21, -0.02]}, "conductivity_mass_in_electron_masses": {"300 K": [3.9, 3.9, 3.9, 4.4], "600 K": [5.1, 5.1, 5.1, 5.8], "900 K": [6.6, 6.6, 6.7, 7.5]}, "seebeck_mass_in_electron_masses": {"300 K": [4.5, 4.5, 4.4, 3.5], "600 K": [3.4, 3.4, 3.4, 3.0], "900 K": [2.9, 2.9, 2.9, 2.7]}, "highest_power_factor_over_relaxation_time_1e10_W_per_m_K2_s": {"300 K": 8.3, "600 K": 11, "900 K": 12}, "doping_at_that_power_factor_per_cm3": {"300 K": 4e+20, "600 K": 6e+20, "900 K": 9e+20}, "seebeck_coefficient_at_that_power_factor_microvolt_per_K": {"300 K": -180, "600 K": -190, "900 K": -192}, "gap_of_these_bands_eV": 5.08}, "ground_state": {"method": "r²SCAN", "program": "dft", "energy_above_hull_meV_per_atom": 15, "magnetic_order": "none"}, "notes_on_the_results": {"notes": ["The bands have a gap of 5.08 eV, against a gap of 5.08 eV without spin–orbit coupling.", "Within 0.3 eV of their bottom, the conduction bands have minima at the zone-boundary point k = (0.5, 0.5, 0) (one valley). Here k is in the reciprocal axes of the conventional cell. Valleys with a barrier of under 15 meV between them count as one. Where two bands cross, the interpolation can make the crossing look like a valley.", "The sums count the calculated bands' states within 1.2 eV of the band edges, with BoltzTraP2's limit on the Fermi function's argument (fd._FD_XMAX) set to 60. For the second set, our script finds the mean squared velocity at each energy in bins of 0.005 meV, on up to eight randomly shifted k-meshes.", "BoltzTraP2 interpolated the bands from 456 k-points that symmetry leaves distinct, and misses further points near the edges by about 1 meV. The crystal's lattice planes lie up to 8.5 Å apart, so each k-point near a band edge was put on a line of 12 across the zone, at right angles to those planes. As a check, the sums were repeated with lines of half as many, and with a Fourier series that is smoother from one line to the next, each time with other random shifts. That changes the given tables of Seebeck coefficients and conductivities by 5% or less, with a coefficient's size taken as at least 86 μV/K and at most 500. Any that it changes by over 5%, or doesn't give, is null, as is an axis's coefficient wherever its conductivity is. So is any mass or power factor that rests on one, or itself changes by over 10%, or whose best doping isn't settled.", "The values without an axis are for grains of all orientations side by side. In so low a symmetry the axes are the conductivity's principal ones, which are found anew at each doping and temperature. It can conduct under 5% as well along the third as it does at best, so the coefficient there is of little use."]}, "run_times": {"this_property": ["r²SCAN+SOC single point with band energies, 2 runs (32 atoms, 30 k-points): 45 s (bands at 36 k-points) and 1.9 min (bands at 149 k-points) on 16 vCPUs (AMD EPYC).", "r²SCAN+SOC single point with band energies, 2 runs (32 atoms, 30 k-points): 2.3 min (bands at 155 k-points) and 2.5 min (bands at 154 k-points) on 16 vCPUs (Intel Xeon).", "BoltzTraP2, band interpolation and Boltzmann transport, 3 runs (32 atoms, 37 bands): from 48 s (234 irreducible k-points) to 64 s (456 irreducible k-points) on 4 vCPUs (AMD EPYC), summing to 2.7 min.", "BoltzTraP2, band interpolation and search for valleys (32 atoms, 37 bands, 153 irreducible k-points): 3 s on 4 vCPUs (AMD EPYC).", "Together these used 2.2 vCPU-hours."]}}